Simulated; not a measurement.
{"what": "The least recoil energy that knocks MoO₅S off a surface, as in sputtering and in the ion step of plasma atomic layer etching", "surface": "a monolayer of MoS₂, then modified (added O: 12 in the cell, or 8.6 per nm²)", "kick": "It's given to the group MoO₅S, led by its Mo, along the outward normal. All its atoms get the same velocity, whereas a real collision usually hits one. Of a recoil of the Mo alone, only 46% would be the motion of the group as a whole, so its threshold could be quite different.", "series": "Other records change the material, its ending, the modifier, its coverage, the kicked atoms or the angle.", "method": "Born–Oppenheimer molecular dynamics in plane-wave PAW DFT, with r²SCAN in VASP, a cutoff of 400 eV and no dipole correction. It has Γ alone, Gaussian smearing of 0.08 eV, whose free energy it follows, and the PAW files Mo, O and S.", "search": "The kicked atoms are given one common velocity, and the rest start still, at 0 K. Velocity Verlet moves them on VASP's forces, with no thermostat and a time step that keeps each move under about 0.1 Å. As bonds stretch, the electrons are solved again from spin-polarised starts, and a lower state is taken. A trial near the threshold then goes back to about where that state became the lower. The energy that it still gains is added to the outward motion of the kicked atoms and their ligands. A trial ends once the leading atom has turned back, or has come clear, with whatever it carries, by 2.5 Å more than the covalent radii's sum and at least 4 Å, or by 0.8 Å less once it's over the whole slab and pulled by under 0.2 eV/Å. One that does neither in 1.6 ps or 700 steps, or that nears the slab's next image, counts as not leaving. One that is clear counts as leaving if it has energy to spare. That is its kinetic energy along the normal, less the binding that remains and the numerical drift of the total energy, of which a hot molecule, or one with atoms that weren't kicked, is charged only its rise's share. The binding comes from the slab and the fragment calculated apart, each neutral and as it stands. Kicks are tried until one that takes it off and one that doesn't lie within 6%. That assumes that a stronger kick never does less, which can fail where the atom runs into others or can take them with it. Where that seemed likely, a weaker kick was tried too.", "limits": "This is one site and one direction, and counts only the first flight. What leaves is taken to be neutral, and the electrons stay in their lowest state that was found. Their total spin is free to change, which a real flight may be too quick for, and would then cost more. There are no vibrations, which would spread the threshold, and no spin–orbit coupling, which would lower it for a heavy open-shell atom. It isn't the ion energy at which sputtering begins, since an ion passes on only part of its energy, and that has to be turned outwards.", "check_against_measurements": "Three thresholds in r²SCAN were checked against electron-beam damage. A threshold's largest part is the energy to free an atom, which was checked by 24 elements' cohesive energies, without zero-point or spin–orbit terms. In r²SCAN those are a mean of 0.36 eV (6%) off, and the differences between elements 0.51 eV (25%), of which 94% have the right sign. The three thresholds meet the marks that were set beforehand, and those differences miss theirs, of 20%. Neither check has a surface of this sort, so it's unchecked.", "slab": "Mo₁₆O₁₂S₃₂, over 140 Å². The sheet has the bulk crystal's lattice, and hangs free. The modified layer is the lowest, in r²SCAN+rVV10 in our DFT code, of those that learned potentials proposed after 17,007 trial structures. A plasma leaves a layer that is less ordered, and often thicker. Its lattice is r²SCAN+rVV10's, from our DFT code. Its free atoms were relaxed in r²SCAN in VASP, to a largest force of 0.03 eV/Å.", "threshold_in_r²SCAN": {"eV": 2.57, "between_eV": [2.515, 2.654], "found": "where the spare energy vanishes, by interpolation", "the_Mo_leaves_just_above_it_as": "MoO₉S₃"}, "the_kicked_atoms": {"about": "In r²SCAN, before the kick. Bonds are judged by distance, up to 1.25 times the covalent radii's sum, but none is counted between a compound's cations, and only one for an H on a non-metal. Bader's charges scatter by about 0.1 e between like atoms.", "kicked_mass_Da": 208.0, "depth_of_the_Mo_under_the_highest_atom_Å": 1.9, "bonds_to_the_rest_Å": {"Mo–O": [2.02, 2.06]}, "bonds_within_the_group_Å": {"Mo–S": [2.7], "Mo–O": [1.68, 2.0, 2.0], "S–O": [1.42, 1.42, 1.58, 1.59]}, "Bader_charges_e": {"the_kicked_Mo": 2.21, "the_whole_group": 0.45, "mean_of_the_atoms_that_hold_it": {"O": -1.23}}, "the_slab's_gap_on_these_k_points_eV": 0.39, "the_slab's_moment_μB": 2.0}, "frozen_removal_energy": {"about": "The energy to take the kicked atoms far away with every atom frozen, theirs and the slab's, as single points on the r²SCAN structure. The slab and the free atoms are each neutral, and each the lowest that a few starting spins led to. The other methods start from r²SCAN's electronic states, and only rVV10 has long-range dispersion. Nothing relaxes, so it's more than a desorption energy.", "eV": {"r²SCAN": 6.2, "r²SCAN+rVV10": 6.59, "PBEsol": 6.02, "RPBE": 4.92, "HSE06": 6.24}, "the_methods": "agree that it costs energy", "spread_eV": 1.67, "spread_%_of_r²SCAN's": 26.9, "moments_in_r²SCAN_μB": {"free MoO₅S": 0, "the slab that is left": 0.0}}, "trials_in_r²SCAN": [{"kick_eV": 2.384, "outcome": "MoO₉S₃ comes clear, but would fall back", "after_fs": 797, "steps_calculated": 267, "highest_rise_of_the_group's_centre_Å": 3.67, "binding_that_remains_eV": 0.24, "spare_eV": -0.1, "drift_of_the_total_energy_%_of_the_kick": 19.0}, {"kick_eV": 2.515, "outcome": "MoO₉S₃ comes clear, but would fall back", "after_fs": 614, "steps_calculated": 206, "highest_rise_of_the_group's_centre_Å": 4.0, "binding_that_remains_eV": 0.24, "spare_eV": -0.03, "drift_of_the_total_energy_%_of_the_kick": 14.1}, {"kick_eV": 2.654, "outcome": "MoO₉S₃ leaves", "after_fs": 536, "steps_calculated": 180, "highest_rise_of_the_group's_centre_Å": 4.0, "binding_that_remains_eV": 0.25, "spare_eV": 0.05, "drift_of_the_total_energy_%_of_the_kick": 14.5}, {"kick_eV": 2.8, "outcome": "MoO₉S₃ leaves", "after_fs": 503, "steps_calculated": 169, "highest_rise_of_the_group's_centre_Å": 4.1, "drift_of_the_total_energy_%_of_the_kick": 13.3}, {"kick_eV": 2.954, "outcome": "MoO₉S₃ leaves", "after_fs": 434, "steps_calculated": 146, "highest_rise_of_the_group's_centre_Å": 3.96, "drift_of_the_total_energy_%_of_the_kick": 12.1}, {"kick_eV": 3.23, "outcome": "MoO₉S₃ leaves", "after_fs": 377, "steps_calculated": 127, "highest_rise_of_the_group's_centre_Å": 3.87, "drift_of_the_total_energy_%_of_the_kick": 10.2}, {"kick_eV": 5.384, "outcome": "MoO₉S₃ leaves", "after_fs": 188, "steps_calculated": 64, "highest_rise_of_the_group's_centre_Å": 2.94, "drift_of_the_total_energy_%_of_the_kick": 4.8}, {"kick_eV": 8.973, "outcome": "MoO₉S₃ leaves", "after_fs": 149, "steps_calculated": 51, "highest_rise_of_the_group's_centre_Å": 3.22, "drift_of_the_total_energy_%_of_the_kick": 2.7}], "the_slowest_flight_that_left": {"about": "In r²SCAN, after the kick of 2.654 eV. The rise, the kinetic energy and the pull are along the normal, for the centre of mass of the kicked atoms with any ligands that hung on them, less any that have broken away. Their moment is that within the PAW spheres, which hold only part of it.", "columns": ["fs", "rise_Å", "kinetic_energy_eV", "the_cell's_potential_energy_eV", "pull_back_eV_per_Å", "moment_μB"], "rows": [[35.04, 0.51, 1.81, 0.44, 1.98, 0.9], [80.04, 1.03, 1.2, 0.95, 1.08, 0.9], [134.04, 1.52, 0.59, 1.39, 0.85, 0.87], [203.04, 2.01, 0.47, 1.64, 0.76, 0.72], [284.03, 2.51, 0.37, 1.64, 0.27, 0.47], [359.03, 3.0, 0.48, 1.69, 0.54], [443.03, 3.5, 0.37, 1.7, 0.57, 0.51], [536.03, 4.0, 1.58, -0.1, 0.52]], "hardest_pull_eV_per_Å": 2.24, "at_a_rise_of_Å": 0.39, "as_MoO₉S₃_comes_clear": {"angle_from_the_normal_deg": 35, "kinetic_energy_of_its_sideways_motion_eV": 0.2, "kinetic_energy_of_its_rotation_and_vibration_eV": 0.66, "largest_move_of_an_atom_of_the_slab_Å": 0.57}}, "tests_of_the_method": {"The frozen removal energy in r²SCAN on a shifted 2×2 mesh": {"eV": 6.2, "difference_eV": 0.0, "difference_%": 0.0}}, "structure": {"about": "In Å, with atoms counted from 0.", "cell": [[12.693, 0.0, 0.0], [-6.346, 10.992, 0.0], [0.0, 0.0, 21.9]], "symbols": ["S", "S", "S", "S", "S", "S", "S", "S", "S", "S", "S", "S", "S", "S", "S", "S", "Mo", "Mo", "Mo", "Mo", "Mo", "Mo", "Mo", "Mo", "Mo", "Mo", "Mo", "Mo", "Mo", "Mo", "Mo", "Mo", "S", "S", "S", "S", "S", "S", "S", "S", "S", "S", "S", "S", "S", "S", "S", "S", "O", "O", "O", "O", "O", "O", "O", "O", "O", "O", "O", "O"], "positions": [[1.564, 0.919, 1.972], [0.018, 3.719, 1.984], [-1.791, 6.29, 1.674], [-3.112, 9.163, 1.97], [4.755, 0.887, 1.996], [3.155, 3.654, 1.978], [1.496, 6.427, 2.109], [-0.025, 9.026, 2.174], [7.922, 0.844, 2.029], [6.318, 3.633, 1.938], [4.713, 6.43, 1.988], [3.102, 9.134, 2.067], [11.105, 0.907, 1.995], [9.489, 3.602, 1.931], [7.867, 6.408, 1.911], [6.325, 9.176, 1.974], [-0.009, 1.865, 3.541], [-1.673, 4.67, 3.427], [-3.151, 7.221, 3.406], [-4.75, 10.064, 3.518], [3.154, 1.817, 3.529], [1.649, 4.623, 3.558], [-1.08, 6.959, 8.086], [-1.515, 10.093, 3.578], [6.335, 1.836, 3.545], [4.762, 4.565, 3.523], [3.168, 7.282, 3.596], [1.534, 10.073, 3.648], [9.519, 1.817, 3.539], [7.906, 4.564, 3.477], [6.336, 7.336, 3.511], [4.746, 10.071, 3.565], [1.571, 0.908, 5.091], [-0.049, 3.793, 5.049], [-3.291, 5.494, 8.602], [-3.13, 9.063, 5.023], [4.736, 0.952, 5.108], [3.205, 3.626, 5.088], [1.818, 6.464, 6.61], [-0.093, 9.761, 6.727], [7.931, 0.965, 5.133], [6.358, 3.679, 5.086], [4.804, 6.387, 5.103], [3.168, 9.132, 5.145], [11.113, 0.939, 5.109], [9.521, 3.706, 5.036], [7.964, 6.403, 5.017], [6.371, 9.151, 5.09], [-1.804, 6.304, 4.504], [-1.191, 8.766, 7.11], [-3.46, 5.226, 9.982], [-0.267, 7.261, 9.521], [-0.012, 9.403, 4.929], [1.178, 9.316, 7.238], [0.284, 6.39, 6.715], [-4.25, 4.996, 7.676], [2.372, 5.259, 7.169], [1.822, 6.282, 4.848], [-3.058, 7.045, 8.364], [-1.829, 5.104, 8.133]], "held_atoms": [], "kicked_atoms": [22, 34, 50, 55, 58, 59, 51], "direction_of_the_kick": [0, 0, 1], "moves_of_over_0.2_Å_by_the_end_of_the_trial_at_2.654_eV": {"S 0": [-0.18, -0.11, 0.33], "S 1": [-0.19, -0.05, 0.36], "S 2": [-0.01, -0.01, 0.53], "S 3": [-0.15, -0.16, 0.39], "S 4": [-0.19, -0.07, 0.25], "S 5": [-0.18, -0.11, 0.25], "S 7": [-0.13, 0.2, -0.11], "S 8": [-0.11, 0.02, 0.21], "S 9": [-0.13, -0.07, 0.26], "S 10": [-0.08, -0.09, 0.22], "S 11": [-0.14, -0.08, 0.19], "S 12": [-0.15, -0.04, 0.29], "S 13": [-0.12, -0.04, 0.37], "S 14": [-0.08, -0.08, 0.37], "S 15": [-0.11, -0.07, 0.29], "Mo 16": [-0.16, -0.07, 0.33], "Mo 17": [-0.16, -0.09, 0.43], "Mo 18": [-0.16, -0.11, 0.47], "Mo 19": [-0.14, -0.1, 0.35], "Mo 20": [-0.17, -0.09, 0.28], "Mo 21": [-0.14, -0.04, 0.25], "Mo 22": [1.35, 0.86, 3.26], "Mo 23": [-0.1, -0.08, 0.24], "Mo 24": [-0.16, -0.09, 0.23], "Mo 25": [-0.16, -0.09, 0.23], "Mo 26": [-0.2, -0.16, 0.13], "Mo 27": [-0.21, -0.05, 0.09], "Mo 28": [-0.16, -0.08, 0.32], "Mo 29": [-0.17, -0.09, 0.33], "Mo 30": [-0.17, -0.08, 0.29], "Mo 31": [-0.18, -0.09, 0.25], "S 32": [-0.15, -0.07, 0.31], "S 33": [-0.1, -0.06, 0.36], "S 34": [2.75, 1.58, 5.19], "S 35": [-0.09, -0.07, 0.38], "S 36": [-0.13, -0.12, 0.25], "S 37": [-0.17, -0.04, 0.26], "S 38": [0.01, -0.31, 2.15], "S 39": [-0.71, -1.18, 1.59], "S 40": [-0.21, -0.16, 0.23], "S 41": [-0.21, -0.12, 0.26], "S 42": [-0.23, -0.1, 0.23], "S 43": [-0.3, -0.15, 0.16], "S 44": [-0.16, -0.13, 0.29], "S 45": [-0.22, -0.13, 0.38], "S 46": [-0.26, -0.11, 0.37], "S 47": [-0.21, -0.08, 0.28], "O 48": [-0.23, -0.12, 0.5], "O 49": [0.23, -0.76, 2.63], "O 50": [3.52, 2.5, 4.91], "O 51": [1.58, 1.87, 1.8], "O 53": [-1.03, 0.35, 1.06], "O 54": [0.96, 0.14, 3.39], "O 55": [2.74, 1.06, 6.3], "O 56": [-0.81, -0.45, 1.15], "O 57": [-0.21, -0.05, 0.02], "O 58": [1.97, 1.1, 4.4], "O 59": [2.43, 1.43, 4.68]}}, "run_times": ["r²SCAN relaxation in VASP, 2 runs (60 atoms): 1,342 to 3,814 s each on 16 vCPUs (AMD EPYC).", "single point in VASP (r²SCAN), 13 runs (47 to 60 atoms): 207 to 1,393 s each on 16 vCPUs (AMD EPYC, Intel Xeon).", "single points of a free atom or molecule in VASP, in several spin states (r²SCAN), 10 runs (7 to 13 atoms): 380 to 1,057 s each on 16 vCPUs (AMD EPYC, Intel Xeon).", "a leg of a r²SCAN trajectory in VASP, 38 runs (60 atoms): 406 to 5,712 s each on 16 vCPUs (AMD EPYC, Intel Xeon).", "single points in VASP (r²SCAN, r²SCAN+rVV10, PBEsol, RPBE), 2 runs (53 to 60 atoms): 387 to 452 s each on 16 vCPUs (Intel Xeon).", "single points of a free atom or molecule in VASP, in several spin states (r²SCAN, r²SCAN+rVV10, PBEsol, RPBE) (7 atoms): 638 s on 16 vCPUs (AMD EPYC).", "r²SCAN single point in VASP, with Bader's charges by critic2 (60 atoms): 196 s on 16 vCPUs (AMD EPYC).", "single points in VASP (r²SCAN, HSE06), 2 runs (53 to 60 atoms): 820 to 954 s each on 16 vCPUs (AMD EPYC).", "single points of a free atom or molecule in VASP, in several spin states (r²SCAN, HSE06) (7 atoms): 721 s on 16 vCPUs (Intel Xeon)."]}